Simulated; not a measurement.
{"formula": "Ti6Zn5In", "space_group": "Immm", "property": "electric field gradients and quadrupole couplings", "method": {"name": "r²SCAN", "program": "our DFT code", "known_error": "In our tests on 74 crystals, none a known magnet or with a U, 83 quadrupole couplings lay typically 10% from the measured ones, but small ones can be far off, and in four salts with nearly degenerate d orbitals Fe's Mössbauer splittings were mostly 1.6 to 3 times too large."}, "notes": ["The gradients are for atoms at rest. Vzz is the tensor's principal value of largest size. A coupling is the size of eQVzz/h, for the isotope's tabulated quadrupole moment Q (Stone, IAEA, INDC(NDS)-0833, 2021). A site's number counts its element's sites in the structure's order.", "Spin–orbit coupling is left out, which can move the gradients at and beside In. In our tests it moved some heavy elements' by next to nothing, and Bi's in Bi₂Se₃ by over half.", "The gradients are those of the magnetic state, whose order, uneven filling of the orbitals or slight distortion can give a site a gradient or an asymmetry that the structure's symmetry forbids. Where it makes a site's atoms differ, the largest is given. An NQR line leaves out the hyperfine field of that order, which would split it.", "The remaining notes are on the crystal's structure and ground state.", "r²SCAN can give a metal moments that are too large, or that the real one lacks, and can choose the wrong order."], "caution": "Some of these results are doubtful; see the notes after them.", "structure": {"cell": {"a": 3.985, "b": 8.061, "c": 11.973}, "sites": [["Ti", "4g", 0, 0.2327, 0], ["Ti", "8l", 0, 0.2589, 0.3315], ["Zn", "2b", 0, 0.5, 0.5], ["Zn", "4i", 0, 0, 0.1724], ["Zn", "4j", 0.5, 0, 0.3322], ["In", "2c", 0.5, 0.5, 0]], "relaxed_in": "r²SCAN", "starting_structure": "a calculated one from the Alexandria database"}, "values": {"sites": {"Ti1": {"Vzz_1e21_V_per_m2": 1.28, "asymmetry": 0.11, "isotope": "49Ti", "quadrupole_coupling_size_MHz": 7.64, "highest_NQR_line_MHz": 1.64}, "Ti2": {"Vzz_1e21_V_per_m2": 1.49, "asymmetry": 0.02, "isotope": "49Ti", "quadrupole_coupling_size_MHz": 8.93, "highest_NQR_line_MHz": 1.91}, "Zn1": {"Vzz_1e21_V_per_m2": -5.29, "asymmetry": 0.15, "isotope": "67Zn", "quadrupole_coupling_size_MHz": 15.6, "highest_NQR_line_MHz": 4.66}, "Zn2": {"Vzz_1e21_V_per_m2": -5.31, "asymmetry": 0.08, "isotope": "67Zn", "quadrupole_coupling_size_MHz": 15.7, "highest_NQR_line_MHz": 4.69}, "Zn3": {"Vzz_1e21_V_per_m2": -5.12, "asymmetry": 0.07, "isotope": "67Zn", "quadrupole_coupling_size_MHz": 15.1, "highest_NQR_line_MHz": 4.53}, "In": {"Vzz_1e21_V_per_m2": -12.6, "asymmetry": 0.17, "Vzz_axis": "along b", "isotope": "115In", "quadrupole_coupling_size_MHz": 235, "highest_NQR_line_MHz": 39.1}}}, "ground_state": {"method": "r²SCAN", "program": "our DFT code", "energy_above_hull_meV_per_atom": 9, "magnetic_order": "ferromagnetic", "kind_of_order_is_decided_in_this_method": false}, "repeats": [{"of": "a calculation of field gradients", "report": ["Electric field gradients at In, by VASP in r²SCAN, for the crystal at rest. Vzz is the tensor's principal value of largest size, in 10²¹ V/m², and η its asymmetry. C_Q is the size of eQVzz/h, for ¹¹⁵In, which has spin 9/2 and Q = +772 mb. Every atom is held where it was in our DFT code's calculation of the field gradients.", "In: Vzz = −12.1 along b and η = 0.18, so ¹¹⁵In has C_Q = 227 MHz and its highest NQR line at 37.7 MHz.", "Vzz at other sites: Ti1 +1.43, Ti2 +1.64, Zn1 −5.14, Zn2 −5.09, Zn3 −4.71.", "Spin–orbit coupling is left out, which can move the gradients at and beside In.", "In our tests in r²SCAN, gradients of over 10²¹ V/m² differed between the two codes by 2.5% in the median, and by 14% or more at one site in ten.", "The number of sites follows from the structure, which the repeat holds, so it isn't checked."]}], "notes_on_the_results": {"notes": ["By Löwdin's projections, In's p orbital along the axis of Vzz holds 1.11 electrons, and the two across it 1.04 each on average. These counts move charge from anions to cations, so they compare only between sites with like neighbours, and to about 0.03 electron. In our tests an imbalance of under 0.2 electron followed the gradient poorly.", "At Ti1, Ti2, Zn1, Zn2 and Zn3, a coarser mesh of k-points may change the gradient by up to a quarter, or by 0.04 × 10²¹ V/m² where it is small.", "The remaining notes are on the crystal's structure and ground state.", "The magnetic order is undecided, since the lowest states are too close to rank with confidence."]}, "run_times": {"this_property": ["Our DFT code, r²SCAN single point with electric field gradients, 2 runs (12 atoms, spin-polarised): 35 s (432 k-points) and 82 s (1,080 k-points) on 16 vCPUs (AMD EPYC).", "Our DFT code, r²SCAN single point (12 atoms, 640 k-points, spin-polarised): 70 s on 16 vCPUs (AMD EPYC).", "Together these used 50 vCPU-minutes."]}}